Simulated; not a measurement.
{"formula": "FePdAu", "space_group": "C2/m", "property": "relaxed structure and formation energy", "method": {"name": "r²SCAN", "program": "dft", "known_error": "On magnetic metals in our tests, it missed measured formation enthalpies by 0.08 eV per atom and volumes by 2% on average. Its competing phases and elements may have used any of our builds. Put on one zero, their energies agreed within 0.13 meV per atom in nine of ten, but about one magnetic run in fifty ended in another state."}, "notes": ["A learned potential took the relaxation's first steps, and DFT finished it. No distortion of lower symmetry was looked for, except any that an order of spins or orbitals brings, so the crystal may be unstable against one.", "The values with spin–orbit coupling rest on a further run, with no atom moved and the spins started along c. All the others leave it out.", "The hull is built from a list of measured and predicted phases of these elements, in the same method. Most of those were relaxed by a learned potential and then loosely by DFT, which in a few left the potential's cell as it was.", "In our tests the cohesive energies of 22 transition metals missed by 0.4 eV per atom on average, and a compound carries its elements' errors in proportion.", "The states at the Fermi level are averaged over about 0.1 eV.", "The formation energy is relative to ferromagnetic bcc Fe, fcc Pd (ferromagnetic in r²SCAN, unlike the real metal; the moments lower that metal by about 10 meV per Pd atom) and fcc Au.", "Our list of phases has no other structure of this formula, so none was compared.", "r²SCAN puts the magnetic metals Cr, Fe and Co too low in energy beside many of their compounds, so one that has been made can seem unstable, most of all where that element is among its competing phases. In our tests, the formation energies of CoSb, Co₂P, Zr₂Co, HfCo₂, FeGe, FeSi and Cr₃Si lay about 0.1 to 0.2 eV per atom above measured ones, but those of Pt's alloys with Cr or Fe (CrPt₃, FePt, FePt₃ and Fe₃Pt) lay about as far below.", "r²SCAN can give a metal moments that are too large, or that the real one lacks, and can choose the wrong order."], "values": {"formation_energy_eV_per_atom": -0.051, "energy_above_hull_meV_per_atom": 59, "cohesive_energy_eV_per_atom": 4.11, "band_gap_eV": 0.0, "states_at_fermi_level_per_eV_per_atom": 0.43, "unenhanced_sommerfeld_coefficient_mJ_per_K2_per_mol_of_atoms": 1.01, "density_g_per_cm3": 13.1, "volume_Å3_per_atom": 15.18, "magnetic_order": "ferromagnetic", "kind_of_order_is_decided_in_this_method": true, "net_moment_μB_per_formula_unit": 3.58, "formation_energy_with_spin_orbit_eV_per_atom": -0.057, "band_gap_with_spin_orbit_eV": 0.0, "states_at_fermi_level_with_spin_orbit_per_eV_per_atom": 0.46, "dimensions_of_bonding": 3, "is_polar": false, "nearest_neighbours_Å": {"Fe–Fe": 2.39, "Fe–Pd": 2.59, "Fe–Au": 2.67}, "neighbours": {"Fe": "3 Fe (1 at 2.39 and 2 at 2.88 Å), 6 Pd (2 at 2.59, 2 at 2.69 and 2 at 2.76 Å) and 2 Au at 2.67 Å", "Pd": "6 Fe (2 at 2.59, 2 at 2.69 and 2 at 2.76 Å), 4 Au (1 at 2.87, 1 at 2.91 and 2 at 3.01 Å) and 3 Pd (2 at 2.88 and 1 at 3.03 Å)", "Au": "2 Fe at 2.67 Å, 6 Au (2 at 2.81, 2 at 2.83 and 2 at 2.88 Å) and 4 Pd (1 at 2.87, 1 at 2.91 and 2 at 3.01 Å) [anticuboctahedron]"}, "lowest_mixture_of_other_formulas": [{"formula": "FePd2Au", "space_group": "P4/mmm", "share_of_atoms": 0.513, "formation_energy_eV_per_atom": -0.16, "structure_is_from": "OQMD"}, {"formula": "Pd3Au8", "space_group": "C2/m", "share_of_atoms": 0.282, "formation_energy_eV_per_atom": -0.099, "structure_is_from": "Alexandria"}, {"formula": "Fe", "share_of_atoms": 0.205}], "energy_above_that_mixture_meV_per_atom": 59}, "structure": {"cell": {"a": 14.004, "b": 2.881, "c": 4.537, "beta": 95.43}, "sites": [["Fe", "4i", 0.0583, 0, 0.2097], ["Pd", "4i", 0.4092, 0, 0.2895], ["Au", "4i", 0.2807, 0, 0.7582]], "relaxed_in": "r²SCAN", "before_relaxation": {"source": "a calculated one from the Alexandria database", "space_group": "Cmcm", "cell": {"a": 2.807, "b": 14.71, "c": 4.481}, "sites": [["Fe", "4c", 0, 0.0514, 0.25], ["Pd", "4c", 0, 0.4015, 0.25], ["Au", "4c", 0, 0.7132, 0.25]]}}, "notes_on_the_results": {"notes": ["The crystal's relaxation began in space group Cmcm with 6 atoms in the primitive cell, and didn't keep that symmetry."]}, "run_times": {"relaxation_and_ground_state": ["The learned potential PET-OMat, first guess at the structure, which DFT may not use (6 atoms): 6 s on 4 vCPUs (AMD EPYC).", "r²SCAN single point, 11 runs (6 atoms): from 12 s (480 k-points, light settings) to 56 s (960 k-points, spin-polarised) on 4 vCPUs (Intel Xeon), summing to 5.2 min.", "r²SCAN single point, 23 runs (spin-polarised): from 8 s (12 atoms, 240 k-points, light settings) to 1.9 min (24 atoms, 324 k-points) on 16 vCPUs, summing to 10 min.", "r²SCAN relaxation, 11 runs (spin-polarised): from 12 s (12 atoms, 216 k-points, 2 steps) to 3.2 min (24 atoms, 324 k-points, 6 steps) on 16 vCPUs, summing to 11 min.", "r²SCAN single point with band energies (6 atoms, 972 k-points, bands at 614 k-points, spin-polarised): 42 s on 16 vCPUs (Intel Xeon).", "r²SCAN single point with density of states (6 atoms, 200 k-points, 1,600-point k-mesh for the density of states, spin-polarised): 23 s on 16 vCPUs (Intel Xeon).", "r²SCAN+SOC single point with density of states (6 atoms, 200 k-points, 1,600-point k-mesh for the density of states): 61 s on 16 vCPUs (Intel Xeon).", "Together these used 6.6 vCPU-hours."]}}